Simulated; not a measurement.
{"material": "amorphous SiO₂/largely crystalline HfO₂ with an oxide layer of 50% Ca and 50% Zr", "family": "dipole layers between amorphous silica and largely crystalline hafnia", "design": {"dopant": "Zr", "codopant": "Ca", "share": 50}, "added_cations_1e14_per_cm2": {"Ca": 3.63, "Zr": 3.63}, "method": "Learned potentials made this structure. NEP89 quenched the two films, and PET-MAD relaxed them, and then, with every mass set to 25 u, melted the middle of the stack at 5000 K, held it at 3200 K for 4.5 ps, cooled it to 1400 K in 9 ps and then to 100 K, and relaxed it. r²SCAN at 500 eV (PAW, Γ point, dipole correction) then relaxed it for up to 12 steps, towards 0.12 eV/Å. Atoms tagged 0 stayed where the potentials put them, and those tagged 2 moved as one body. The undoped stacks' and crystalline oxides' values were calculated beforehand in the DFT code, with the same PAW files. A threshold shift is the vacuum step of a blank, which is the same stack with a layer of HfO₂, less this stack's.", "check_against_measurements": "This method missed its check: for six elements, differences between mean shifts were 0.32 V off, where 0.25 was allowed and predicting no change gives 0.44. That supports a large change's direction, and not its size. The other quantities are unchecked. No measured shift was compared for Ca. No measured shift was compared for Zr.", "limits": "There is no silicon channel, gate metal or fixed charge, and the layer was put at the interface by hand. The potentials have no explicit long-range electrostatics. PET-MAD's energies favour large dipoles more than r²SCAN's do, so it probably exaggerates differences between layers. The slab's free faces can set its gap. The melt's height is fixed by an assumed volume for each oxide, which the added thickness mostly repeats.", "note": "This is one small glass. Its step scatters from glass to glass by 0.6 to 1.2 V, depending on the layer, so only the mean of many is a prediction. A state's shares are as the DFT code divides it among the atoms, and another division would give other shares.", "zero_of_the_shifts": "The blank only adds HfO₂ to HfO₂, which should shift nothing, yet its vacuum step lies 0.26 ± 0.05 V from that of the stack with no layer, for an unknown cause. So the zero of these shifts is unsure by about that much, and those from the blank were mostly more negative than the measured ones.", "threshold_shift_of_all_cells_V": {"mean": -0.482, "standard_error": 0.075, "cells": 127, "mean_from_the_stack_with_no_layer": -0.213}, "r2SCAN": {"vacuum_step_hafnia_less_silica_eV": -1.521, "slab_gap_eV": 2.638, "highest_filled_state_shares": {"Si": 0.03, "O": 0.94, "Hf": 0.0, "Zr": 0.0, "Ca": 0.03}, "lowest_empty_state_shares": {"Si": 0.01, "O": 0.35, "Hf": 0.08, "Zr": 0.56, "Ca": 0.0}, "threshold_shift_V": 0.254, "largest_force_left_eV_per_angstrom": 0.052, "dopants": {"Ca": {"effective_coordination_number": 4.73, "oxygen_bond_angstrom": 2.315, "share_of_its_oxygens_on_Si": 0.57, "share_of_its_oxygens_on_Hf": 0.48}, "Zr": {"effective_coordination_number": 5.38, "oxygen_bond_angstrom": 2.085, "share_of_its_oxygens_on_Si": 0.45, "share_of_its_oxygens_on_Hf": 0.65}}, "Si_O_Si_bridges": 42, "oxygens_on_one_Si": 14, "O_O_bonds": 0}, "structure_from_the_learned_potentials": {"cell_angstrom": [10.5, 10.5, 29.0], "elements": "Si O Si O O O O O O Si O O Si O O O Si O O O Si O O O Si O O O O O Si O Si Si Si Si Si Si O O O O O Si Si O O O Si O O Si O Si Si O O Si O Si O O O O Si O O O O O Si O O O O Hf O O O O Hf O O Hf O Hf Hf O O O O O Hf O Hf O Hf O Hf Hf Hf O Hf O Hf O Hf O Hf O O Hf O O Hf O Hf O O O O O O Hf Hf Hf Hf O O O O Hf O O O O O O O O O Hf O O O Zr O O O O Ca O O O Ca Zr O Zr Zr O O Ca Ca O", "tags": "11010110011110111000000011111010111100011100100100101001100110111001000112222112122212121111211211121212221122211211221112111221122222221111221211111111111111111111", "positions_angstrom": [[0.605, 8.074, 14.944], [10.404, 2.706, 11.882], [9.562, 9.841, 6.581], [10.156, 7.944, 11.314], [8.583, 8.67, 5.972], [1.926, 4.378, 12.225], [2.347, 1.75, 12.057], [3.155, 3.699, 8.136], [9.185, 4.072, 5.876], [3.284, 5.076, 12.858], [0.955, 9.764, 9.71], [4.954, 1.693, 11.699], [7.008, 7.736, 9.851], [2.905, 9.26, 7.868], [2.906, 8.215, 10.302], [6.572, 3.211, 13.11], [2.528, 9.531, 9.419], [1.441, 1.63, 7.571], [7.373, 2.01, 6.055], [2.531, 6.176, 7.586], [7.741, 3.559, 6.507], [5.068, 5.57, 7.865], [2.299, 7.861, 5.645], [6.284, 1.317, 8.327], [3.614, 0.81, 11.494], [1.444, 3.01, 9.893], [9.847, 0.159, 11.583], [4.492, 4.278, 12.142], [10.437, 1.365, 15.647], [8.574, 0.166, 7.597], [7.786, 2.774, 14.127], [7.752, 3.458, 8.162], [3.914, 7.003, 10.617], [7.086, 2.479, 9.273], [5.595, 3.174, 11.817], [9.192, 1.624, 11.591], [7.122, 0.737, 7.07], [2.515, 6.272, 5.968], [0.587, 4.054, 7.591], [1.483, 9.53, 12.267], [8.841, 4.135, 17.618], [3.42, 5.608, 9.965], [2.121, 0.061, 5.667], [1.067, 1.28, 6.002], [8.383, 8.173, 14.817], [4.037, 5.784, 5.491], [10.129, 0.573, 5.668], [7.708, 6.395, 10.334], [3.575, 5.255, 8.42], [0.416, 9.106, 7.092], [7.211, 9.063, 10.726], [7.108, 8.424, 6.671], [5.347, 7.424, 10.144], [5.492, 5.781, 6.305], [1.964, 9.177, 6.542], [8.506, 1.664, 13.089], [3.999, 10.052, 12.389], [1.657, 3.068, 8.308], [7.347, 8.009, 8.231], [1.45, 3.019, 11.487], [6.186, 3.361, 10.311], [6.373, 9.893, 6.512], [3.556, 6.658, 12.246], [1.674, 7.028, 14.172], [0.292, 9.346, 11.152], [0.985, 2.749, 5.293], [1.237, 5.369, 5.42], [8.255, 1.91, 10.316], [6.233, 7.219, 6.039], [6.572, 4.59, 5.979], [0.334, 4.105, 5.99], [9.316, 9.315, 17.768], [3.96, 7.238, 16.375], [2.307, 8.128, 21.886], [0.544, 3.195, 23.701], [4.056, 7.014, 22.173], [5.802, 5.608, 21.687], [0.504, 1.437, 19.975], [4.068, 1.522, 20.047], [7.56, 0.388, 23.638], [8.857, 0.412, 16.164], [4.052, 3.199, 23.7], [0.55, 0.386, 23.644], [4.05, 1.763, 22.175], [2.239, 6.628, 18.186], [0.556, 7.012, 22.18], [9.349, 5.27, 19.574], [7.548, 3.197, 23.697], [7.574, 4.197, 19.854], [2.273, 9.176, 18.135], [7.508, 9.484, 19.62], [5.795, 3.998, 17.997], [9.298, 4.347, 23.274], [0.583, 4.791, 16.029], [5.802, 5.345, 19.579], [2.294, 0.351, 21.69], [9.346, 0.192, 19.573], [4.067, 6.708, 20.027], [5.79, 0.136, 19.552], [2.298, 4.346, 23.275], [4.084, 2.78, 18.348], [5.8, 2.879, 21.88], [0.57, 8.017, 18.413], [4.048, 5.638, 23.641], [0.546, 1.761, 22.172], [4.062, 8.446, 23.701], [7.632, 7.914, 18.343], [5.909, 6.764, 18.155], [5.801, 4.348, 23.269], [7.556, 8.447, 23.699], [5.806, 8.131, 21.878], [2.253, 0.229, 19.528], [0.557, 4.214, 19.357], [9.299, 5.607, 21.694], [2.265, 5.226, 19.598], [9.773, 9.24, 14.854], [9.309, 9.599, 23.27], [9.309, 8.129, 21.886], [7.558, 1.911, 15.482], [0.457, 9.468, 19.813], [7.526, 1.527, 20.039], [0.561, 8.444, 23.707], [4.797, 8.621, 14.21], [7.418, 2.801, 18.372], [2.363, 5.827, 16.103], [7.551, 1.763, 22.168], [5.809, 9.596, 23.27], [7.63, 6.749, 20.021], [4.135, 9.516, 19.753], [5.803, 0.354, 21.687], [7.547, 5.64, 23.647], [7.556, 7.014, 22.174], [4.052, 0.388, 23.643], [2.297, 2.875, 21.889], [9.304, 0.354, 21.683], [2.292, 5.603, 21.691], [7.43, 9.52, 15.368], [5.717, 9.131, 17.593], [0.516, 6.713, 20.056], [8.95, 1.41, 17.936], [0.55, 5.636, 23.651], [2.307, 9.597, 23.275], [2.498, 1.54, 18.011], [9.298, 2.881, 21.881], [9.343, 6.659, 18.063], [9.242, 5.374, 16.022], [4.012, 4.168, 19.842], [3.334, 0.349, 9.969], [2.834, 4.252, 17.479], [9.667, 6.983, 14.599], [0.636, 2.784, 17.436], [7.693, 7.212, 16.127], [1.748, 9.358, 14.815], [5.766, 1.493, 18.059], [8.806, 6.537, 12.121], [5.725, 8.094, 15.81], [8.516, 4.174, 14.548], [2.921, 8.557, 13.38], [3.964, 7.975, 18.408], [0.822, 7.484, 16.438], [3.323, 5.037, 14.456], [0.699, 0.592, 13.744], [6.366, 9.577, 12.608], [7.478, 7.809, 13.54]]}, "structure_after_r2SCAN": {"cell_angstrom": [10.5, 10.5, 29.0], "elements": "Si O Si O O O O O O Si O O Si O O O Si O O O Si O O O Si O O O O O Si O Si Si Si Si Si Si O O O O O Si Si O O O Si O O Si O Si Si O O Si O Si O O O O Si O O O O O Si O O O O Hf O O O O Hf O O Hf O Hf Hf O O O O O Hf O Hf O Hf O Hf Hf Hf O Hf O Hf O Hf O Hf O O Hf O O Hf O Hf O O O O O O Hf Hf Hf Hf O O O O Hf O O O O O O O O O Hf O O O Zr O O O O Ca O O O Ca Zr O Zr Zr O O Ca Ca O", "tags": "11010110011110111000000011111010111100011100100100101001100110111001000112222112122212121111211211121212221122211211221112111221122222221111221211111111111111111111", "positions_angstrom": [[0.43, 7.84, 14.727], [10.317, 2.653, 11.872], [9.562, 9.841, 6.581], [10.043, 7.863, 11.335], [8.583, 8.67, 5.972], [1.804, 4.374, 12.145], [2.263, 1.738, 12.072], [3.155, 3.699, 8.136], [9.185, 4.072, 5.876], [3.202, 4.991, 12.756], [0.869, 9.617, 9.656], [4.873, 1.617, 11.572], [7.046, 7.759, 9.848], [2.905, 9.26, 7.868], [2.895, 8.166, 10.298], [6.392, 3.102, 13.112], [2.459, 9.466, 9.414], [1.441, 1.63, 7.571], [7.373, 2.01, 6.055], [2.531, 6.176, 7.586], [7.741, 3.559, 6.507], [5.068, 5.57, 7.865], [2.299, 7.861, 5.645], [6.284, 1.317, 8.327], [3.509, 0.765, 11.518], [1.399, 2.961, 9.88], [9.836, 0.105, 11.562], [4.372, 4.174, 12.017], [10.261, 1.132, 15.461], [8.574, 0.166, 7.597], [7.645, 2.646, 14.056], [7.752, 3.458, 8.162], [3.935, 6.988, 10.626], [7.089, 2.462, 9.257], [5.504, 3.084, 11.759], [9.131, 1.543, 11.556], [7.122, 0.737, 7.07], [2.515, 6.272, 5.968], [0.587, 4.054, 7.591], [1.43, 9.431, 12.173], [8.71, 3.898, 17.381], [3.467, 5.604, 9.958], [2.121, 0.061, 5.667], [1.067, 1.28, 6.002], [8.228, 7.963, 14.545], [4.037, 5.784, 5.491], [10.129, 0.573, 5.668], [7.665, 6.363, 10.252], [3.575, 5.255, 8.42], [0.416, 9.106, 7.092], [7.298, 9.113, 10.656], [7.108, 8.424, 6.671], [5.372, 7.52, 10.302], [5.492, 5.781, 6.305], [1.964, 9.177, 6.542], [8.365, 1.569, 13.004], [3.86, 10.078, 12.516], [1.657, 3.068, 8.308], [7.347, 8.009, 8.231], [1.355, 2.979, 11.467], [6.204, 3.328, 10.315], [6.373, 9.893, 6.512], [3.521, 6.577, 12.22], [1.554, 6.826, 13.986], [0.2, 9.247, 11.106], [0.985, 2.749, 5.293], [1.237, 5.369, 5.42], [8.266, 1.856, 10.247], [6.233, 7.219, 6.039], [6.572, 4.59, 5.979], [0.334, 4.105, 5.99], [9.121, 9.072, 17.539], [3.778, 7.062, 16.149], [2.12, 7.831, 21.624], [0.358, 2.898, 23.439], [3.869, 6.717, 21.91], [5.615, 5.311, 21.425], [0.322, 1.173, 19.713], [3.882, 1.243, 19.782], [7.374, 0.091, 23.376], [8.694, 0.159, 15.934], [3.865, 2.902, 23.437], [0.364, 0.089, 23.382], [3.863, 1.466, 21.912], [2.064, 6.406, 17.951], [0.369, 6.715, 21.917], [9.164, 4.976, 19.328], [7.361, 2.9, 23.435], [7.384, 3.913, 19.57], [2.078, 8.929, 17.886], [7.334, 9.208, 19.418], [5.606, 3.75, 17.721], [9.112, 4.05, 23.012], [0.48, 4.516, 15.793], [5.628, 5.079, 19.302], [2.108, 0.054, 21.427], [9.153, -0.069, 19.325], [3.898, 6.429, 19.755], [5.619, -0.125, 19.283], [2.111, 4.049, 23.012], [3.909, 2.519, 18.111], [5.613, 2.582, 21.617], [0.389, 7.76, 18.198], [3.862, 5.341, 23.378], [0.359, 1.464, 21.91], [3.876, 8.15, 23.439], [7.456, 7.667, 18.132], [5.746, 6.509, 17.858], [5.614, 4.051, 23.006], [7.369, 8.15, 23.437], [5.62, 7.834, 21.615], [2.067, -0.023, 19.262], [0.388, 3.955, 19.128], [9.112, 5.31, 21.431], [2.106, 4.954, 19.333], [9.611, 9.008, 14.674], [9.122, 9.302, 23.008], [9.123, 7.832, 21.623], [7.412, 1.767, 15.406], [0.266, 9.202, 19.579], [7.331, 1.259, 19.759], [0.374, 8.147, 23.444], [4.708, 8.404, 14.038], [7.242, 2.545, 18.057], [2.204, 5.613, 15.904], [7.365, 1.466, 21.906], [5.622, 9.299, 23.007], [7.426, 6.459, 19.768], [3.956, 9.254, 19.5], [5.617, 0.058, 21.425], [7.36, 5.343, 23.384], [7.369, 6.717, 21.911], [3.866, 0.091, 23.38], [2.11, 2.578, 21.627], [9.118, 0.057, 21.42], [2.106, 5.306, 21.429], [7.251, 9.331, 15.044], [5.598, 8.908, 17.391], [0.338, 6.439, 19.804], [8.79, 1.153, 17.702], [0.363, 5.339, 23.389], [2.121, 9.3, 23.012], [2.316, 1.295, 17.751], [9.112, 2.584, 21.618], [9.16, 6.402, 17.85], [9.191, 5.244, 15.861], [3.85, 3.888, 19.618], [3.21, 0.285, 10.008], [2.666, 4.039, 17.3], [9.528, 6.77, 14.307], [0.43, 2.538, 17.231], [7.592, 7.05, 15.904], [1.578, 9.122, 14.726], [5.577, 1.234, 17.79], [8.809, 6.253, 11.99], [5.597, 7.843, 15.626], [8.403, 4.03, 14.435], [2.815, 8.421, 13.304], [3.777, 7.733, 18.172], [0.551, 7.17, 16.213], [3.27, 4.861, 14.345], [0.733, 0.49, 13.648], [6.25, 9.39, 12.489], [7.328, 7.533, 13.292]]}, "run_times": ["melt and quench of 2 cells with the learned potential PET-MAD, 64 runs (164 atoms): 1,963 to 5,732 s each on 4 vCPUs (AMD EPYC, Intel Xeon).", "r²SCAN relaxation, 127 runs (164 atoms): 104 to 916 s each on 16 vCPUs (AMD EPYC, Intel Xeon).", "HSE06 single point, 4 runs (164 atoms): 477 to 692 s each on 16 vCPUs (AMD EPYC, Intel Xeon)."]}